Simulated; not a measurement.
{"formula": "SrLaPd4", "space_group": "F-43m", "property": "surface energy and work function", "of": {"face": "(1 1 0)", "termination": "half a plane of Pd, with SrLaPd2 at 1.39 Å beneath it as cut"}, "method": {"name": "r²SCAN on a slab", "program": "dft"}, "notes": ["The cut leaves half of one plane on each side, and a face that ends in a whole plane can have very different values.", "The cut breaks 18.4 Sr–Pd (3.25 Å), 13.8 La–Pd (3.25 Å), 13.8 Pd–Pd (2.77 Å) and 4.6 Sr–La (3.39 Å) bonds per nm², for the two new faces together.", "The slab is bare and stoichiometric. A learned potential (PET-OMat) chose its cut and starting positions, from which r²SCAN relaxed it."], "caution": "Some of these results are doubtful; see the notes after them.", "values": {"surface_energy_J_per_m2": null, "work_function_eV": null}, "structure": {"cell": {"a": 7.838}, "sites": [["Sr", "4a", 0, 0, 0], ["La", "4c", 0.25, 0.25, 0.25], ["Pd", "16e", 0.625, 0.625, 0.625]], "relaxed_in": "r²SCAN", "starting_structure": "a calculated one from the Alexandria database", "slab": {"atoms": 30, "thickness_A": 13.9, "surface_cell": {"a": 5.54, "b": 7.84, "gamma": 90.0}}}, "ground_state": {"method": "r²SCAN", "program": "dft", "energy_above_hull_meV_per_atom": 24, "magnetic_order": "none"}, "notes_on_the_results": {"notes": ["More than 3.5 Å below the face, neighbouring atoms move 0.5 Å against each other as the slab relaxes, so it may no longer be a piece of this crystal. So its figures are unreliable, and none is given as a value."], "on_the_method": {"known_error": "None applies, since it gives no value."}}, "run_times": {"this_property": ["The learned potential PET-OMat, first guess at the structure, which DFT may not use (6 atoms): 7 s on 4 vCPUs (AMD EPYC).", "The learned potential PET-OMat, screening and relaxations of candidate slabs, 3 runs (at most 112 atoms): from 30 s (1 face) to 1.9 min (7 faces) on 16 vCPUs (Intel Xeon), summing to 3.1 min.", "r²SCAN relaxation in a fixed cell, 5 runs (cell with vacuum): from 27 s (18 atoms, 49 k-points, 4 steps) to 81 s (30 atoms, 35 k-points, 8 steps) on 16 vCPUs, summing to 5.1 min.", "r²SCAN single point, 7 runs: from 25 s (18 atoms, 100 k-points, cell with vacuum) to 2.7 min (12 atoms, 900 k-points) on 16 vCPUs, summing to 9.7 min.", "r²SCAN single point, 2 runs (6 atoms): 45 s (1,500 k-points) and 85 s (1,680 k-points) on 4 vCPUs (AMD EPYC).", "Together these used 4.9 vCPU-hours.", "These runs were for 5 cuts of its faces together."]}}